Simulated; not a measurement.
{"formula": "C11H15NO2", "space_group": "P2_1", "property": "effective masses", "method": {"name": "r²SCAN+rVV10 without spin–orbit coupling or phonons, as the bare bands' conductivity masses, averaged over each edge's carriers at 300 K", "program": "The DFT code and BoltzTraP2 26.3.1"}, "notes": ["A carrier's mass is the harmonic mean over directions.", "The distance to the next band is the least at one k-point, among the states within 0.1 eV of the edge.", "A density-of-states mass gives the effective density of states at 300 K, and can lie under the conductivity mass where a band isn't parabolic.", "Values are capped at 50 mₑ. A heavier mass is only rough, and the interpolation's noise can make it far too light.", "Coordinates of k are in the reciprocal axes of the conventional cell.", "The remaining notes are on the crystal's structure and ground state.", "In a crystal of molecules, the gap in r²SCAN+rVV10 was typically 35 to 45% narrower than by G₀W₀ in our tests."], "structure": {"cell": {"a": 5.877, "b": 8.014, "c": 10.04, "beta": 97.16}, "sites": [["C", "2a", 0.031, -0.0071, 0.4388], ["C", "2a", 0.0574, 0.8484, 0.7912], ["C", "2a", 0.1151, 0.1326, 0.3553], ["C", "2a", 0.2155, 0.4566, 0.6285], ["C", "2a", 0.2194, 0.0922, 0.9249], ["C", "2a", 0.2394, 0.9803, 0.8199], ["C", "2a", 0.2576, 0.5906, 0.7379], ["C", "2a", 0.378, 0.2194, 0.9545], ["C", "2a", 0.4206, 0, 0.7444], ["C", "2a", 0.4213, 0.6287, 0.2273], ["C", "2a", 0.4409, 0.7376, 0.1218], ["H", "2a", 0.0169, 0.0383, 0.5406], ["H", "2a", 0.0318, 0.7858, 0.8863], ["H", "2a", 0.1049, 0.4105, 0.2438], ["H", "2a", 0.0765, 0.0785, 0.9831], ["H", "2a", 0.1888, 0.0773, 0.2692], ["H", "2a", 0.1689, 0.7986, 0.5314], ["H", "2a", 0.2226, 0.3313, 0.6722], ["H", "2a", 0.2425, 0.2141, 0.4106], ["H", "2a", 0.2161, 0.5416, 0.8347], ["H", "2a", 0.2868, 0.6464, 0.2906], ["H", "2a", 0.3188, 0.8384, 0.1003], ["H", "2a", 0.361, 0.3054, 0.0362], ["H", "2a", 0.4343, 0.6351, 0.7523], ["H", "2a", 0.4393, 0.9167, 0.6617], ["H", "2a", 0.5153, 0.4216, 0.56], ["O", "2a", 0.1816, 0.8546, 0.4441], ["O", "2a", 0.3658, 0.4707, 0.5289], ["N", "2a", 0.0958, 0.7244, 0.6905]], "relaxed_in": "r²SCAN+rVV10", "starting_structure": "a measured one from the Crystallography Open Database"}, "values": {"electron_mass_mₑ": 3.9, "electron_masses_by_direction_mₑ": {"along a": 1.7, "along b": 5.1, "normal to the ab plane": "over 50"}, "electron_density_of_states_mass_mₑ": 4.9, "effective_density_of_conduction_states_at_300_K_per_cm3": 2.7e+20, "conduction_bottom_at": "zone-boundary point k = (0.5, 0, 0)", "distance_to_the_next_conduction_band_eV": 0.05, "hole_mass_mₑ": 7.0, "hole_masses_by_direction_mₑ": {"at 3° from [101]": 4.6, "along b": 6.1, "at 22° from a": 22}, "hole_density_of_states_mass_mₑ": 5.7, "effective_density_of_valence_states_at_300_K_per_cm3": 3.4e+20, "valence_top_at": "Γ", "distance_to_the_next_valence_band_eV": 0.0}, "ground_state": {"method": "r²SCAN+rVV10", "program": "dft", "energy_above_hull_meV_per_atom": 166, "magnetic_order": "none"}, "notes_on_the_results": {"notes": ["Electrons, whose edge lies at the zone-boundary point k = (0.5, 0, 0): 1.74 mₑ along a, 5.07 along b and 340 normal to the ab plane, with a harmonic mean of 3.87. Their density-of-states mass, with all bands and valleys, is 4.86 mₑ. At the edge's own wavevector, the next band lies 0.20 eV higher. Among the states within 0.1 eV of the edge, that vertical distance falls to about 0.05 eV.", "The remaining notes are on the crystal's structure and ground state.", "Its volume ends 7% smaller than in the measured structure from which it began. The calculation leaves out thermal and zero-point expansion."], "on_the_method": {"known_error": "We have no test on crystals of molecules or on bands as narrow as its electrons' and holes', whose masses depend strongly on the functional, and whose real carriers often hop as small polarons."}}, "run_times": {"this_property": ["r²SCAN+rVV10 single point with band energies, 6 runs (58 atoms, 24 k-points): from 12 s (bands at 1 k-point) to 98 s (bands at 320 k-points) on 16 vCPUs (Intel Xeon), summing to 6.3 min.", "BoltzTraP2, band interpolation and Boltzmann transport (58 atoms, 9 bands, 445 irreducible k-points): 12 s on 4 vCPUs (AMD EPYC).", "Together these used 1.7 vCPU-hours."]}}